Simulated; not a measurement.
{"fragment": "HCO", "formula": "CHO", "covered_by": "(MeCp)*, 3 in the cell, or 1.9 a nm²", "abbreviations": {"MeCp": "methylcyclopentadienyl, C6H7"}, "face": "Ir(111)", "about": "Part of a network of reactions for the thermal atomic layer deposition of Ir on itself. The slab was cut from the crystal at rev-vdW-DF2's lattice (a = 3.859 Å), and is 11.1 Å thick, with its lowest 67% of atoms held. In rev-vdW-DF2's tests of this slab with Cl, CO and an adatom, a finer k-mesh than the energies' moved an energy of adsorption by up to 0.02 eV (1.0%), a wider cell (where the site was the same) by 0.05 eV (2.3%), and more held layers by 0.06 eV (2.9%), where the percentages are of those energies' mean size.", "method": "Plane-wave PAW DFT in our DFT code. rev-vdW-DF2 made the structures and vibrations, from starts that learned potentials proposed, and r²SCAN+rVV10, optB88-vdW and RPBE are single points on those structures. optB88-vdW is close kin to rev-vdW-DF2, so their agreement shows little. RPBE has no dispersion, so it binds large fragments too weakly, to the slab and to each other. A star marks what is adsorbed. Energies are electronic, with no zero-point energy unless they say so. PET-MAD ran with D3 dispersion. The slab is Ir150, with its lowest 100 atoms held, in a cell of 1.61 nm² by 27.5 Å, with a dipole correction. Its k-mesh is 2×2 shifted for structures and 3×3 shifted for energies, which are extrapolated from a Gaussian smearing of 0.2 eV. Each energy had a search for lower electronic states. rev-vdW-DF2's also tested for a magnet, and the other methods have spin only where it found one. In a bond or a structure the slab's atoms are marked (s) and the layer's (l), and z is from the slab's highest atom under the layer alone. Atoms count as bonded within 1.22 times the sum of their covalent radii plus 0.1 Å, and hollows of different stacking aren't told apart. Wavenumbers are with the slab held still, so by the reduced mass the stretch of a bond to one of its atoms is too low, by up to about half where that atom is much the lighter. The layer is held still too, so the stretch of a heavy atom's bond to one of its light atoms can be several times too low. The layer's copies are spectators, and whatever the equation names is added to them. Every structure has that same count, which stay whole on the slab but are arranged anew, and its energy is taken against the layer alone, as its own search arranged it, which needn't be the lowest way. What is added can squeeze the spectators into the rest of a small cell, which can cost more than on a wide face at this coverage. Only a metal atom that is added, bare or in a complex, may bond to spectators, and not if one of its ligands is their like. Any other bond to one counts as another species, and so as another step. Whether such a layer would form, or last at a process's temperature, isn't tested here.", "the_layer_alone_in_rev-vdW-DF2": {"copies_by_their_bonds": {"C to 1 Ir (×5)": 3}}, "known_errors": ["Against 9 binding energies of H, O and small molecules on Ru, Rh and Ir, derived from measurements, the mean absolute error was 0.33 eV (29% of the mean size) in rev-vdW-DF2, 0.49 (43%) in r²SCAN+rVV10, 0.33 (29%) in optB88-vdW and 0.29 (25%) in RPBE. In rev-vdW-DF2, all of them were too strong. RPBE's error is mostly that of NH₃ and two alkanes, which it binds too weakly or not at all. In rev-vdW-DF2, 7 differences between them of over 0.2 eV (0.61 on average) were 25% off, and 100% had the right sign. So rev-vdW-DF2 missed our pass mark (0.2 eV and 25%, with differences under 50% off and 85% right in sign). Trends between faces are barely tested. No measured case had a halogen, a precursor or a large ligand, or was on Mo or a compound.", "That check is of clean faces. Among spectators only two values were checked, water's binding among O on Ru and CO's barrier to burning among O on Rh (with 0.44 of a layer, against the measured 0.5), and the mean absolute error was 0.18 eV (20% of the mean size) in rev-vdW-DF2, 0.33 (37%) in r²SCAN+rVV10, 0.18 (21%) in optB88-vdW and 0.27 (30%) in RPBE. These are too few for a pass.", "A lower arrangement may exist. A fragment that is no step's reactant has seldom had such a start.", "Of 161 random states and tops on covered faces, a search twice as long from another seed found one lower by over 0.1 eV for 29 (18%), by 1.12 eV at most, and only a higher one for 25. It found one for 1 of the 2 that had none.", "In 14 random cases with no spin in the narrower cells, VASP's r²SCAN+rVV10 gave the saddles' heights over their two ends within 0.008 eV of this program's on average (1.0% of their mean size), and 0.04 eV at worst."], "search": "The learned potential PET-MAD relaxed 56 starts, and then 32 changes to the lowest. Some were set aside, as it broke up (4 starts); it bonded to a spectator (1 start). Another learned potential relaxed the lowest again. DFT relaxed 4 of the proposed structures.", "reaction": "CH4(g) + H2O(g) → HCO* + 2.5 H2(g)", "its_energy_eV": {"covered": {"rev-vdW-DF2": 1.23, "r²SCAN+rVV10": 1.3, "optB88-vdW": 1.15, "RPBE": 1.97, "range": "0.82 eV, 58% of their mean size (0.15 eV without RPBE)", "signs": "agree"}, "clean": {"rev-vdW-DF2": 1.14, "r²SCAN+rVV10": 1.19, "optB88-vdW": 1.09, "RPBE": 1.79}}, "rise_from_the_clean_face_eV": {"rev-vdW-DF2": 0.09, "r²SCAN+rVV10": 0.11, "optB88-vdW": 0.06, "RPBE": 0.18, "range": "0.12 eV, 109% of their mean size (0.05 eV without RPBE)", "signs": "agree"}, "in_rev-vdW-DF2": {"bonded": "C to 1 Ir; O to 1 Ir", "bonded_on_the_clean_face": "C to 1 Ir; O to 1 Ir", "bonds_to_the_slab_Å": {"C1–Ir(s)": [1.94], "O3–Ir(s)": [2.21]}, "own_bonds_Å": {"C1–H2": 1.11, "C1–O3": 1.27}, "bader_charge_e": -0.35, "bader_charges_e": {"C1": 0.65, "H2": 0.05, "O3": -1.05}, "work_function_eV": {"the_layer_alone": 4.01, "with_it": 3.95}, "wavenumbers_cm-1": "123 205 263 382 636 796 1215 1349 2844", "to_the_nearest_spectators_Å": ["O3–H(l) 2.44", "H2–H(l) 2.60", "O3–H(l) 3.39"], "structure_Å": "C1 0.00 0.00 1.77; H2 0.61 0.02 2.70; O3 -1.26 0.01 1.95; Ir(s) 0.75 -0.03 -0.01; Ir(s) -1.97 0.01 -0.13; H(l) -1.87 -2.32 2.38; H(l) 3.21 -0.15 2.57; H(l) -1.30 3.30 2.77"}, "notes": ["Some of the clean face's values are from a cell of another width."], "run_times": ["a search for a fragment's layers with the learned potential PET-MAD (241 atoms): 2,875 s on 16 vCPUs (AMD EPYC).", "anneals by molecular dynamics, and relaxations with a learned potential, and not DFT (189 atoms): 151 s on one shared H100.", "relaxations with a learned potential, and not DFT, 2 runs (189 to 192 atoms): 1 to 2 s each on one shared H100.", "rev-vdW-DF2 relaxation of a slab in our DFT code, 9 runs (189 to 192 atoms): 233 to 504 s each on 16 vCPUs (AMD EPYC).", "a run of our DFT code that needed more memory, 3 runs (189 to 192 atoms): 253 to 425 s each on 16 vCPUs (AMD EPYC).", "rev-vdW-DF2 single point on a slab in our DFT code, with a search for lower electronic states, 3 runs (189 to 192 atoms): 839 to 933 s each on 32 vCPUs (AMD EPYC).", "a search for a fragment's poses with the learned potential PET-MAD (153 atoms): 358 s on 16 vCPUs (AMD EPYC).", "a search for a fragment's poses among spectators with the learned potential PET-MAD (192 atoms): 442 s on 16 vCPUs (AMD EPYC).", "r²SCAN+rVV10 single point on a slab in our DFT code, with a search for lower electronic states, 2 runs (189 to 192 atoms): 792 to 918 s each on 16 vCPUs (AMD EPYC).", "optB88-vdW single point on a slab in our DFT code, with a search for lower electronic states, 2 runs (189 to 192 atoms): 238 to 318 s each on 16 vCPUs (AMD EPYC).", "RPBE single point on a slab in our DFT code, with a search for lower electronic states, 2 runs (189 to 192 atoms): 256 to 296 s each on 16 vCPUs (AMD EPYC).", "rev-vdW-DF2 single point on a slab in our DFT code, with a search for lower electronic states (189 atoms): 169 s on 16 vCPUs (AMD EPYC).", "rev-vdW-DF2 force constants of an adsorbate by finite differences in our DFT code (192 atoms): 1,170 s on 16 vCPUs (AMD EPYC)."]}